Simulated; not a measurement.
{"formula": "BaCu(CO3)2", "space_group": "P-1", "property": "electric field gradients and quadrupole couplings", "method": {"name": "r²SCAN+U (U = 3 eV on Cu)", "program": "dft", "known_error": "In our tests on 74 crystals, none a known magnet or with a U, 83 quadrupole couplings lay typically 10% from the measured ones, but small ones can be far off, and in four salts with nearly degenerate d orbitals Fe's Mössbauer splittings were mostly 1.6 to 3 times too large."}, "notes": ["The gradients are for atoms at rest. Vzz is the tensor's principal value of largest size. A coupling is the size of eQVzz/h, for the isotope's tabulated quadrupole moment Q (Stone, IAEA, INDC(NDS)-0833, 2021). A site's number counts its element's sites in the structure's order.", "The gradients are those of the magnetic state, whose order, uneven filling of the orbitals or slight distortion can give a site a gradient or an asymmetry that the structure's symmetry forbids. Where it makes a site's atoms differ, the largest is given. An NQR line leaves out the hyperfine field of that order, which would split it.", "The remaining notes are on the crystal's structure and ground state.", "In our tests on ten oxides and oxychlorides of divalent Cu, the gap in r²SCAN with a U missed measured ones by 0.4 eV on average, and was from 1.0 too narrow to 0.4 too wide.", "r²SCAN+U can choose the wrong magnetic order, or give one to a crystal that really has none.", "With a U, an order of the d orbitals can distort a crystal far more than it really does."], "caution": "Some of these results are doubtful; see the notes after them.", "values": {"sites": {"Ba": {"Vzz_1e21_V_per_m2": 5.4, "asymmetry": 0.23, "isotope": "137Ba", "quadrupole_coupling_size_MHz": 30.8, "highest_NQR_line_MHz": 15.5}, "Cu": {"Vzz_1e21_V_per_m2": -13.0, "asymmetry": 0.08, "Vzz_axis": "at 85° to its shortest bond (to O)", "isotope": "63Cu", "quadrupole_coupling_size_MHz": 69.3, "highest_NQR_line_MHz": 34.7}, "C": {"Vzz_1e21_V_per_m2": 2.94, "asymmetry": 0.31}, "O1": {"Vzz_1e21_V_per_m2": 12.7, "asymmetry": 0.91, "isotope": "17O", "quadrupole_coupling_size_MHz": 7.87, "highest_NQR_line_MHz": 2.11}, "O2": {"Vzz_1e21_V_per_m2": 12.7, "asymmetry": 0.89, "isotope": "17O", "quadrupole_coupling_size_MHz": 7.85, "highest_NQR_line_MHz": 2.11}, "O3": {"Vzz_1e21_V_per_m2": -12.7, "asymmetry": 0.73, "isotope": "17O", "quadrupole_coupling_size_MHz": 7.89, "highest_NQR_line_MHz": 2.18}}}, "structure": {"cell": {"a": 4.726, "b": 5.168, "c": 6.311, "alpha": 71.04, "beta": 69.44, "gamma": 66.12}, "sites": [["Ba", "1a", 0, 0, 0], ["Cu", "1h", 0.5, 0.5, 0.5], ["C", "2i", 0.1793, 0.3177, 0.2784], ["O", "2i", 0.1101, 0.608, 0.7439], ["O", "2i", 0.2548, 0.5183, 0.3034], ["O", "2i", 0.3744, 0.0687, 0.2575]], "relaxed_in": "r²SCAN+U (U = 3 eV on Cu)", "starting_structure": "a calculated one from the Alexandria database"}, "ground_state": {"method": "r²SCAN+U", "program": "dft", "energy_above_hull_meV_per_atom": 23, "magnetic_order": "antiferromagnetic"}, "notes_on_the_results": {"notes": ["By Löwdin's projections, Cu's d orbitals hold 9.24 electrons, and dxy + dx²−y² − (dxz + dyz)/2 − dz² is −0.67, with z along the axis of Vzz. These counts move charge from anions to cations, so they compare only between sites with like neighbours, and to about 0.03 electron. A positive imbalance makes Vzz more positive, but uneven p orbitals, which aren't counted, often outweigh it.", "Where the asymmetry is near 1, Vzz's sign and axis say little.", "The remaining notes are on the crystal's structure and ground state.", "The crystal's relaxation began in space group R-3 with 10 atoms in the primitive cell, and didn't keep that symmetry.", "The electrons with a U may settle in several states, and this is the lowest that a search found in this cell."]}, "run_times": {"this_property": ["r²SCAN+U single point with electric field gradients (20 atoms, 168 k-points, spin-polarised): 26 s on 16 vCPUs (AMD EPYC).", "r²SCAN+U single point (20 atoms, 168 k-points, spin-polarised): 39 s on 16 vCPUs (AMD EPYC).", "Together these used 17 vCPU-minutes."]}}